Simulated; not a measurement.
{"formula": "NaCa2LaSe4", "space_group": "P2/m", "property": "refractive index and optical absorption", "method": {"name": "r²SCAN+rVV10 by independent particles, moved to HSE06's gap, without excitons, local fields, phonons or spin–orbit coupling", "program": "dft", "known_error": "In our tests on 54 crystals with direct gaps over 1.2 eV, it missed the refractive index measured below the gap by 3% on average, while Abbe numbers were about a quarter too high, and absorption near the edge was often only half the measured."}, "notes": ["r²SCAN+rVV10 misplaces the f levels of La, so the transitions from or to them are unreliable.", "The onsets share the error of HSE06's gap. In our tests on 150 semiconductors to which it gave 1 to 4 eV, HSE06 missed the measured gap by 0.3 eV on average, and was up to about 1 eV too narrow in ionic ones.", "The remaining notes are on the crystal's structure and ground state.", "The gap in r²SCAN+rVV10 is typically 20 to 30% too narrow, by our tests."], "caution": "Some of these results are doubtful; see the notes after them.", "structure": {"cell": {"a": 7.251, "b": 4.26, "c": 7.315, "beta": 108.8}, "sites": [["Na", "1a", 0, 0, 0], ["Ca", "1f", 0, 0.5, 0.5], ["Ca", "1g", 0.5, 0, 0.5], ["La", "1e", 0.5, 0.5, 0], ["Se", "2m", 0.2484, 0, 0.7461], ["Se", "2n", 0.2566, 0.5, 0.2578]], "relaxed_in": "r²SCAN+rVV10", "starting_structure": "a calculated one from the Alexandria database"}, "values": {"refractive_index_at_long_wavelengths": 2.33, "electronic_permittivity": 5.44, "refractive_index_at_589_nm": 2.48, "refractive_index_at_589_nm_by_polarisation": {"at 40° from a": 2.45, "along b": 2.47, "at 21° from c": 2.54}, "birefringence_at_long_wavelengths": 0.074, "birefringence_at_589_nm": 0.09, "abbe_number": null, "onset_of_direct_absorption_at_1_per_μm_eV": 3.14, "onset_above_band_gap_eV": 1.01, "onset_of_direct_absorption_at_10_per_μm_eV": 3.46, "direct_absorption_at_589_nm_per_μm": 0, "efficiency_of_an_ideal_solar_cell_0.5_μm_thick_by_direct_absorption_percent": 2.8}, "ground_state": {"method": "r²SCAN+rVV10", "program": "dft", "energy_above_hull_meV_per_atom": 21, "magnetic_order": "none"}, "notes_on_the_results": {"notes": ["Every transition is moved up by 0.40 eV, which makes the least direct gap 2.13 eV, as in HSE06. That is also its band gap.", "The transition across r²SCAN+rVV10's least direct gap, at Γ, is forbidden or nearly so: its Kane energy 2|p|²/m is under 0.01 eV. The first transition at that point whose mean Kane energy is 1 eV or more lies 1.07 eV higher.", "Direct absorption that is under 1 per μm, but can still matter in a thick piece, begins at the least direct gap of 2.13 eV.", "Some polarisation reaches 1 per μm at 3.09 eV, and at 3.36 eV all of them do, a spread of 0.26 eV. The first polarisation lies at 54° from c and the last at 35° from c, 89° apart.", "Up to 9 eV, the mean ε₂, smoothed by 0.1 eV, has peaks of 6.3 at 4.6 eV and 8.6 at 6.4 eV.", "The mean index rises by 0.1388 from 656 to 486 nm, for an Abbe number of 10.7, which doesn't count, since the crystal absorbs at or near those wavelengths.", "Sunlight (AM1.5G) offers 11.8 mA/cm² above the band gap of 2.13 eV, of which a film 500 nm thick on a mirror, with no reflection at its front, absorbs 1.7. With only the radiative loss of a perfect absorber with that gap, a film's efficiency would be 2.8%.", "Spin–orbit coupling, which is left out, narrows the least direct gap by 0.11 eV, and may move the onsets by as much. The absorption at 589 nm could then be much stronger."]}, "run_times": {"this_property": ["HSE06 single point with band energies (8 atoms, 50 k-points, bands at 5 k-points): 24 s on 16 vCPUs (Intel Xeon).", "r²SCAN+rVV10 single point with independent-particle optics (8 atoms, 80 k-points, 113 bands, k·p interpolation between the k-points): 78 s on 4 vCPUs (Intel Xeon).", "r²SCAN+rVV10 single point with independent-particle optics (8 atoms, 80 k-points, 1 k-point for the optics, 37 empty bands): 34 s on 4 vCPUs (Intel Xeon).", "Together these used 14 vCPU-minutes."]}}